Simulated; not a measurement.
{"material": "V₂AlC on GaP(110)", "family": "metallic compounds on III–V and II–VI semiconductors", "design": {"semiconductor": "GaP", "face": "(110)", "contact": "V2AlC"}, "name": "V₂AlC on GaP(110)", "semiconductor": "GaP", "semiconductor_face": "(110)", "contact": "V2AlC", "contact_structure": "MAX phase", "contact_space_group": "P6_3/mmc", "spin": "none, so any magnetic order is left out", "terminating_element": null, "segregated_element": null, "method": "Periodic cells of alternating semiconductor and contact, each with two interfaces and its own orientation of the contact, which takes the strain. The learned potential PET-MAD chose each cell's endings and arrangement. Our DFT code then relaxed all but the semiconductor's middle in r²SCAN (PAW, 480 eV). A barrier joins r²SCAN's Fermi level to the bulk's HSE06 band edges through the electrostatic potential in that middle, with spin–orbit coupling in the valence edge. It and the interface energy are means of the cell's two interfaces. The interface energy is against the bulk semiconductor and the strained contact, whose strain energy is the learned potential's, at the chemical potentials given, which are in the middle of any range that is left free, and against the pure element for any added atoms. That with no reservoir has each cell at the potentials that favour it least, of those that the two crystals allow. A relaxation has settled once its forces are under 0.12 eV/Å and the next step promises under 0.03 eV, or once they are under 0.35 eV/Å and two steps have gained under 0.03 eV.", "check_against_measurements": {"summary": "This method failed its comparison with measurements on such contacts. Against 47 published barriers of cleanly laid contacts on III–V crystals, nearly all pure metals and two on an antimony-covered face, it was 0.30 eV off (root mean square), and 0.19 eV too low on average. The difference between two contacts on one crystal was 0.22 eV off, which is worse than the 0.17 eV of predicting none, though the difference between two semiconductors under one metal did beat that. These compounds, the ordered alloys and interface energies are unchecked. So these values are this method's, and aren't known to be a real contact's.", "properties": {}}, "notes": ["every interface is clean and at 0 K; the search lets the outer 3 to 4 Å of each crystal mix, which for a reactive metal can take up most or all of the contact, as that may be only 11 Å thick", "the search is short and can miss the lowest arrangement, and the barriers have no image lowering or band bending", "the k-mesh is shifted to leave out the zone's centre, so states at a band's very edge aren't sampled; a negative barrier means that the Fermi level lies in the band, and its size is rough", "VASP supplied the band edges' small steps from the k-mesh to the true extrema, and the spin–orbit shift"], "electron_barrier_eV": 0.99, "hole_barrier_eV": 1.24, "hse06_band_gap_eV": 2.23, "interface_energy_J_per_m2": 0.6, "interface_energy_with_no_reservoir_J_per_m2": 1.58, "values_are": "means over the cells", "cells_without_a_result": 0, "barrier_standard_error_eV": 0.1, "barrier_standard_error_is": "from the 0.14 eV by which such a contact's cells usually scatter", "chemical_potentials_against_the_elements_eV": {"Ga": -0.53, "P": -0.53, "V": -0.41, "Al": -0.82, "C": -0.82}, "cells": [{"contact_face": "(0001)", "contact_strains_percent": [6.3, -0.3], "area_angstrom2": 84.0, "formula": "C33Al22Ga60P62V66", "electron_barrier_eV": 1.06, "hole_barrier_eV": 1.18, "interface_energy_J_per_m2": 0.44, "rough_electron_barriers_at_the_semiconductors_upper_and_lower_faces_from_the_field_in_its_middle_eV": [1.12, 0.99], "k_mesh": [4, 4, 1], "largest_force_eV_per_angstrom": 0.065, "relaxation_settled": true, "thickest_mixed_layer_angstrom": 0.0, "contact_atoms": 121, "contact_atoms_over_3.6_angstrom_from_the_semiconductors": 77, "structure_from_the_learned_potential": {"lattice_angstrom": [[7.707, 0.0, 0.0], [0.0, 10.9, 0.0], [-1.389, 4.267, 46.396]], "species": ["V", "V", "V", "V", "V", "V", "V", "V", "V", "V", "V", "C", "C", "C", "C", "C", "C", "C", "C", "C", "C", "C", "V", "V", "V", "V", "V", "V", "V", "V", "V", "V", "V", "P", "P", "P", "P", "Ga", "P", "Ga", "Ga", "Ga", "Ga", "Ga", "Ga", "Ga", "P", "P", "P", "P", "P", "P", "Ga", "Ga", "P", "P", "Ga", "Ga", "Ga", "Ga", "Ga", "Ga", "P", "P", "P", "P", "Ga", "P", "Ga", "P", "Ga", "P", "Ga", "P", "Ga", "P", "Ga", "P", "Ga", "P", "Ga", "P", "Ga", "P", "Ga", "P", "Ga", "P", "Ga", "P", "Ga", "P", "Ga", "P", "Ga", "P", "Ga", "P", "Ga", "P", "Ga", "P", "Ga", "P", "Ga", "P", "Ga", "P", "Ga", "P", "Ga", "P", "Ga", "P", "Ga", "P", "Ga", "P", "Ga", "P", "Ga", "P", "P", "P", "P", "P", "Ga", "Ga", "Ga", "Ga", "Ga", "Ga", "Ga", "Ga", "P", "P", "P", "P", "P", "P", "P", "P", "Ga", "Ga", "Ga", "Ga", "Ga", "Ga", "Ga", "Ga", "P", "P", "P", "P", "P", "V", "V", "V", "V", "V", "V", "V", "V", "V", "V", "V", "C", "C", "C", "C", "C", "C", "C", "C", "C", "C", "C", "V", "V", "V", "V", "V", "V", "V", "V", "V", "V", "V", "Al", "Al", "Al", "Al", "Al", "Al", "Al", "Al", "Al", "Al", "Al", "V", "V", "V", "V", "V", "V", "V", "V", "V", "V", "V", "C", "C", "C", "C", "C", "C", "C", "C", "C", "C", "C", "V", "V", "V", "V", "V", "V", "V", "V", "V", "V", "V", "Al", "Al", "Al", "Al", "Al", "Al", "Al", "Al", "Al", "Al", "Al"], "cartesian_positions_angstrom": [[1.805, 11.072, -17.887], [3.949, 9.052, -17.841], [6.693, 10.037, -17.842], [4.616, 1.168, -17.839], [7.439, 2.151, -17.828], [1.086, 8.054, -17.815], [5.314, 4.14, -17.804], [2.519, 3.168, -17.806], [6.033, 7.109, -17.795], [3.214, 6.088, -17.783], [0.432, 5.138, -17.78], [5.77, 2.466, -16.816], [2.265, 9.378, -16.82], [0.149, 0.508, -16.785], [5.07, 10.388, -16.768], [2.992, 1.518, -16.763], [1.568, 6.419, -16.71], [0.876, 3.475, -16.711], [4.374, 7.438, -16.701], [6.504, 5.457, -16.697], [7.179, 8.41, -16.7], [3.686, 4.46, -16.685], [3.356, 10.7, -15.798], [0.663, 9.829, -15.76], [2.684, 7.744, -15.68], [6.904, 3.744, -15.674], [1.401, 1.796, -15.668], [6.197, 0.823, -15.674], [4.893, 5.842, -15.651], [5.562, 8.75, -15.574], [4.18, 2.831, -15.562], [2.045, 4.75, -15.546], [7.643, 6.77, -15.521], [1.806, 10.984, -13.984], [2.448, 2.934, -13.927], [5.969, 2.374, -13.912], [5.866, 7.08, -13.777], [3.992, 9.722, -13.66], [1.806, 6.907, -13.615], [7.087, 10.187, -13.637], [0.104, 5.034, -13.586], [3.732, 5.3, -13.49], [5.847, 2.858, -11.605], [2.068, 2.934, -11.572], [1.792, 8.092, -11.527], [5.753, 7.937, -11.474], [7.552, 9.433, -11.5], [3.832, 9.287, -11.442], [0.072, 4.181, -11.443], [3.976, 4.276, -11.406], [1.944, 1.357, -9.794], [5.77, 1.385, -9.748], [3.864, 10.898, -9.682], [7.687, 10.931, -9.675], [1.916, 6.815, -9.562], [5.822, 6.758, -9.495], [0.038, 5.451, -9.486], [3.871, 5.514, -9.466], [1.935, 2.66, -7.756], [5.769, 2.698, -7.735], [1.933, 8.227, -7.685], [5.809, 8.236, -7.673], [3.868, 9.575, -7.719], [0.019, 9.601, -7.716], [0.012, 4.015, -7.664], [3.839, 4.045, -7.663], [0.006, 0.017, -5.762], [5.787, 6.818, -5.784], [0.006, 5.446, -5.77], [5.781, 1.36, -5.79], [3.86, 0.006, -5.768], [1.928, 6.822, -5.788], [3.853, 5.454, -5.763], [1.936, 1.355, -5.791], [1.927, 2.725, -3.854], [0.0, 9.538, -3.854], [1.927, 8.175, -3.854], [0.0, 4.088, -3.854], [5.781, 2.725, -3.854], [3.854, 9.538, -3.854], [5.781, 8.175, -3.854], [3.854, 4.088, -3.854], [3.854, 5.45, -1.927], [1.927, 1.362, -1.927], [3.854, 0.0, -1.927], [1.927, 6.812, -1.927], [0.0, 5.45, -1.927], [5.781, 1.362, -1.927], [0.0, 0.0, -1.927], [5.781, 6.812, -1.927], [5.781, 8.175, 0.0], [3.854, 4.088, 0.0], [5.781, 2.725, 0.0], [3.854, 9.538, 0.0], [1.927, 8.175, 0.0], [0.0, 4.088, 0.0], [1.927, 2.725, 0.0], [0.0, 9.538, 0.0], [0.0, 0.0, 1.927], [5.781, 6.812, 1.927], [0.0, 5.45, 1.927], [5.781, 1.362, 1.927], [3.854, 0.0, 1.927], [1.927, 6.812, 1.927], [3.854, 5.45, 1.927], [1.927, 1.362, 1.927], [1.927, 2.725, 3.854], [0.0, 9.538, 3.854], [1.927, 8.175, 3.854], [0.0, 4.088, 3.854], [5.781, 2.725, 3.854], [3.854, 9.538, 3.854], [5.781, 8.175, 3.854], [3.854, 4.088, 3.854], [3.859, 5.453, 5.766], [1.92, 1.368, 5.791], [3.842, 0.0, 5.769], [1.925, 6.801, 5.783], [-0.01, 5.459, 5.766], [5.779, 1.348, 5.779], [0.003, -0.004, 5.771], [5.776, 6.825, 5.797], [3.864, 4.064, 7.667], [3.822, 9.526, 7.692], [0.011, 9.514, 7.69], [7.689, 4.099, 7.689], [1.911, 2.744, 7.714], [5.791, 2.707, 7.703], [5.766, 8.189, 7.734], [1.92, 8.137, 7.724], [3.789, 10.969, 9.537], [0.069, 10.905, 9.577], [3.864, 5.411, 9.575], [7.647, 5.454, 9.608], [5.793, 1.273, 9.602], [1.926, 6.736, 9.666], [1.908, 1.448, 9.686], [5.741, 6.829, 9.691], [3.827, 9.627, 11.438], [0.101, 9.457, 11.44], [3.907, 4.032, 11.468], [7.545, 4.033, 11.478], [5.766, 8.311, 11.535], [5.713, 2.564, 11.53], [2.061, 8.075, 11.589], [1.855, 2.805, 11.718], [4.391, 5.097, 13.486], [7.211, 5.034, 13.557], [3.597, 10.467, 13.586], [0.047, 10.241, 13.588], [1.545, 1.256, 13.715], [2.66, 7.189, 13.797], [5.571, 1.799, 13.804], [5.749, 8.027, 13.891], [1.917, 4.12, 14.031], [7.389, 1.412, 15.495], [3.95, 8.401, 15.506], [6.031, 6.372, 15.545], [3.145, 5.422, 15.6], [1.848, 10.459, 15.603], [5.364, 3.413, 15.61], [2.447, 2.453, 15.621], [1.171, 7.424, 15.615], [6.717, 9.311, 15.644], [4.694, 0.514, 15.671], [0.459, 4.449, 15.773], [4.392, 6.755, 16.647], [2.294, 8.75, 16.651], [3.697, 3.771, 16.683], [0.19, 10.72, 16.691], [5.099, 9.715, 16.692], [3.01, 0.804, 16.706], [7.188, 7.716, 16.709], [0.868, 2.745, 16.723], [1.578, 5.799, 16.755], [6.468, 4.752, 16.756], [5.81, 1.806, 16.77], [4.827, 5.116, 17.766], [3.452, 10.022, 17.764], [0.663, 9.07, 17.765], [2.77, 7.109, 17.771], [5.528, 8.052, 17.772], [4.133, 2.133, 17.782], [6.274, 11.036, 17.784], [1.351, 1.116, 17.79], [6.951, 3.088, 17.8], [7.623, 6.11, 17.806], [2.071, 4.114, 17.813], [6.7, 9.373, 19.932], [3.896, 8.394, 19.934], [1.1, 7.415, 19.935], [7.402, 1.445, 19.946], [4.594, 0.456, 19.935], [1.797, 10.364, 19.935], [0.392, 4.429, 19.946], [5.286, 3.447, 19.94], [2.491, 2.441, 19.941], [5.979, 6.413, 19.939], [3.198, 5.433, 19.939], [0.644, 9.054, 22.091], [5.549, 8.065, 22.092], [2.746, 7.075, 22.094], [1.345, 1.123, 22.093], [6.249, 11.032, 22.09], [3.448, 10.045, 22.09], [2.044, 4.1, 22.093], [6.949, 3.11, 22.093], [4.147, 2.116, 22.091], [7.65, 6.083, 22.091], [4.846, 5.092, 22.096], [0.184, 10.705, 23.179], [5.09, 9.715, 23.179], [2.288, 8.728, 23.179], [0.884, 2.779, 23.179], [5.789, 1.786, 23.178], [2.988, 0.796, 23.179], [1.584, 5.755, 23.179], [6.49, 4.764, 23.18], [3.686, 3.77, 23.18], [7.191, 7.736, 23.179], [4.388, 6.748, 23.181], [6.734, 9.385, 24.265], [3.932, 8.398, 24.267], [1.129, 7.407, 24.264], [7.434, 1.453, 24.263], [4.632, 0.462, 24.263], [1.83, 10.375, 24.266], [0.427, 4.431, 24.265], [5.332, 3.438, 24.261], [2.528, 2.445, 24.263], [6.033, 6.417, 24.265], [3.23, 5.423, 24.263], [0.682, 9.069, 26.429], [5.59, 8.088, 26.425], [2.782, 7.096, 26.419], [1.376, 1.112, 26.422], [6.28, 11.029, 26.424], [3.48, 10.056, 26.43], [2.094, 4.102, 26.404], [6.977, 3.095, 26.407], [4.191, 2.105, 26.411], [-0.01, 6.113, 26.41], [4.892, 5.094, 26.411]]}, "structure_relaxed_in_r2scan": {"lattice_angstrom": [[7.707, 0.0, 0.0], [0.0, 10.9, 0.0], [-1.399, 4.263, 46.349]], "species": ["V", "V", "V", "V", "V", "V", "V", "V", "V", "V", "V", "C", "C", "C", "C", "C", "C", "C", "C", "C", "C", "C", "V", "V", "V", "V", "V", "V", "V", "V", "V", "V", "V", "P", "P", "P", "P", "Ga", "P", "Ga", "Ga", "Ga", "Ga", "Ga", "Ga", "Ga", "P", "P", "P", "P", "P", "P", "Ga", "Ga", "P", "P", "Ga", "Ga", "Ga", "Ga", "Ga", "Ga", "P", "P", "P", "P", "Ga", "P", "Ga", "P", "Ga", "P", "Ga", "P", "Ga", "P", "Ga", "P", "Ga", "P", "Ga", "P", "Ga", "P", "Ga", "P", "Ga", "P", "Ga", "P", "Ga", "P", "Ga", "P", "Ga", "P", "Ga", "P", "Ga", "P", "Ga", "P", "Ga", "P", "Ga", "P", "Ga", "P", "Ga", "P", "Ga", "P", "Ga", "P", "Ga", "P", "Ga", "P", "Ga", "P", "Ga", "P", "P", "P", "P", "P", "Ga", "Ga", "Ga", "Ga", "Ga", "Ga", "Ga", "Ga", "P", "P", "P", "P", "P", "P", "P", "P", "Ga", "Ga", "Ga", "Ga", "Ga", "Ga", "Ga", "Ga", "P", "P", "P", "P", "P", "V", "V", "V", "V", "V", "V", "V", "V", "V", "V", "V", "C", "C", "C", "C", "C", "C", "C", "C", "C", "C", "C", "V", "V", "V", "V", "V", "V", "V", "V", "V", "V", "V", "Al", "Al", "Al", "Al", "Al", "Al", "Al", "Al", "Al", "Al", "Al", "V", "V", "V", "V", "V", "V", "V", "V", "V", "V", "V", "C", "C", "C", "C", "C", "C", "C", "C", "C", "C", "C", "V", "V", "V", "V", "V", "V", "V", "V", "V", "V", "V", "Al", "Al", "Al", "Al", "Al", "Al", "Al", "Al", "Al", "Al", "Al"], "cartesian_positions_angstrom": [[1.803, 11.079, -17.907], [3.962, 9.077, -17.861], [6.702, 10.05, -17.85], [4.621, 1.192, -17.853], [7.451, 2.165, -17.838], [1.101, 8.081, -17.836], [5.329, 4.154, -17.807], [2.532, 3.182, -17.8], [6.052, 7.115, -17.813], [3.236, 6.108, -17.794], [0.438, 5.15, -17.753], [5.767, 2.477, -16.812], [2.276, 9.398, -16.843], [0.161, 0.502, -16.793], [5.086, 10.396, -16.773], [2.992, 1.518, -16.771], [1.582, 6.434, -16.715], [0.888, 3.497, -16.698], [4.399, 7.452, -16.732], [6.504, 5.459, -16.674], [7.192, 8.422, -16.712], [3.697, 4.488, -16.682], [3.367, 10.7, -15.815], [0.676, 9.819, -15.76], [2.709, 7.773, -15.707], [6.916, 3.721, -15.66], [1.395, 1.79, -15.681], [6.195, 0.827, -15.696], [4.889, 5.864, -15.65], [5.567, 8.758, -15.578], [4.171, 2.856, -15.59], [2.072, 4.785, -15.515], [7.636, 6.822, -15.523], [1.82, 10.963, -13.982], [2.425, 2.895, -13.926], [5.987, 2.339, -13.909], [5.807, 7.145, -13.81], [4.094, 9.791, -13.675], [1.772, 6.909, -13.716], [7.024, 10.246, -13.677], [0.048, 5.06, -13.61], [3.792, 5.186, -13.518], [5.852, 2.832, -11.601], [2.048, 2.905, -11.574], [1.786, 8.063, -11.598], [5.744, 7.918, -11.496], [7.543, 9.429, -11.543], [3.821, 9.271, -11.464], [0.064, 4.18, -11.458], [3.965, 4.246, -11.393], [1.93, 1.34, -9.776], [5.763, 1.363, -9.736], [3.85, 10.873, -9.708], [7.677, 10.899, -9.699], [1.901, 6.826, -9.582], [5.816, 6.756, -9.496], [0.031, 5.441, -9.505], [3.853, 5.521, -9.478], [1.93, 2.655, -7.76], [5.764, 2.692, -7.747], [1.925, 8.222, -7.696], [5.802, 8.229, -7.678], [3.861, 9.569, -7.723], [0.01, 9.593, -7.717], [0.007, 4.015, -7.669], [3.832, 4.047, -7.67], [0.001, 0.014, -5.771], [5.783, 6.814, -5.784], [0.003, 5.44, -5.778], [5.776, 1.362, -5.79], [3.856, 0.001, -5.778], [1.924, 6.819, -5.79], [3.849, 5.448, -5.77], [1.932, 1.355, -5.788], [1.927, 2.725, -3.854], [0.0, 9.538, -3.854], [1.927, 8.175, -3.854], [0.0, 4.088, -3.854], [5.781, 2.725, -3.854], [3.854, 9.538, -3.854], [5.781, 8.175, -3.854], [3.854, 4.088, -3.854], [3.854, 5.45, -1.927], [1.927, 1.362, -1.927], [3.854, 0.0, -1.927], [1.927, 6.812, -1.927], [0.0, 5.45, -1.927], [5.781, 1.362, -1.927], [0.0, 0.0, -1.927], [5.781, 6.812, -1.927], [5.781, 8.175, 0.0], [3.854, 4.088, 0.0], [5.781, 2.725, 0.0], [3.854, 9.538, 0.0], [1.927, 8.175, 0.0], [0.0, 4.088, 0.0], [1.927, 2.725, 0.0], [0.0, 9.538, 0.0], [0.0, 0.0, 1.927], [5.781, 6.812, 1.927], [0.0, 5.45, 1.927], [5.781, 1.362, 1.927], [3.854, 0.0, 1.927], [1.927, 6.812, 1.927], [3.854, 5.45, 1.927], [1.927, 1.362, 1.927], [1.927, 2.725, 3.854], [0.0, 9.538, 3.854], [1.927, 8.175, 3.854], [0.0, 4.088, 3.854], [5.781, 2.725, 3.854], [3.854, 9.538, 3.854], [5.781, 8.175, 3.854], [3.854, 4.088, 3.854], [3.866, 5.449, 5.775], [1.927, 1.373, 5.795], [3.847, 0.0, 5.777], [1.935, 6.803, 5.785], [-0.003, 5.46, 5.773], [5.786, 1.35, 5.781], [0.011, -0.005, 5.779], [5.781, 6.826, 5.797], [3.879, 4.068, 7.682], [3.835, 9.532, 7.698], [0.024, 9.516, 7.695], [7.704, 4.103, 7.695], [1.925, 2.748, 7.729], [5.806, 2.707, 7.714], [5.778, 8.191, 7.74], [1.933, 8.139, 7.733], [3.803, 10.973, 9.556], [0.092, 10.898, 9.592], [3.887, 5.414, 9.599], [7.665, 5.452, 9.624], [5.817, 1.274, 9.602], [1.947, 6.738, 9.664], [1.92, 1.455, 9.697], [5.763, 6.834, 9.689], [3.856, 9.633, 11.458], [0.142, 9.458, 11.455], [3.923, 4.011, 11.467], [7.56, 4.056, 11.5], [5.804, 8.313, 11.546], [5.741, 2.549, 11.552], [2.095, 8.07, 11.605], [1.865, 2.816, 11.757], [4.417, 4.998, 13.546], [7.173, 5.053, 13.6], [3.67, 10.418, 13.633], [0.07, 10.23, 13.624], [1.562, 1.296, 13.765], [2.647, 7.21, 13.835], [5.58, 1.812, 13.841], [5.765, 8.004, 13.894], [1.914, 4.092, 14.048], [7.409, 1.413, 15.53], [3.942, 8.392, 15.525], [6.034, 6.384, 15.576], [3.137, 5.429, 15.604], [1.825, 10.463, 15.633], [5.356, 3.404, 15.64], [2.458, 2.465, 15.673], [1.159, 7.434, 15.647], [6.699, 9.314, 15.647], [4.665, 0.554, 15.698], [0.462, 4.466, 15.794], [4.38, 6.752, 16.666], [2.285, 8.765, 16.67], [3.696, 3.784, 16.725], [0.173, 10.706, 16.704], [5.084, 9.726, 16.691], [3.0, 0.808, 16.745], [7.171, 7.722, 16.728], [0.869, 2.761, 16.759], [1.576, 5.801, 16.779], [6.459, 4.754, 16.759], [5.811, 1.812, 16.79], [4.822, 5.111, 17.783], [3.449, 10.015, 17.778], [0.641, 9.075, 17.79], [2.757, 7.109, 17.795], [5.524, 8.06, 17.794], [4.126, 2.129, 17.834], [6.264, 11.044, 17.808], [1.335, 1.122, 17.814], [6.945, 3.087, 17.835], [7.606, 6.108, 17.836], [2.061, 4.137, 17.854], [6.667, 9.375, 19.938], [3.862, 8.394, 19.945], [1.064, 7.408, 19.941], [7.36, 1.44, 19.956], [4.56, 0.448, 19.937], [1.761, 10.36, 19.942], [0.354, 4.435, 19.954], [5.255, 3.453, 19.945], [2.448, 2.438, 19.956], [5.947, 6.415, 19.945], [3.166, 5.443, 19.954], [0.641, 9.061, 22.072], [5.545, 8.073, 22.076], [2.742, 7.084, 22.078], [1.341, 1.13, 22.075], [6.245, 11.04, 22.072], [3.443, 10.049, 22.074], [2.039, 4.109, 22.075], [6.944, 3.118, 22.076], [4.142, 2.122, 22.07], [7.647, 6.092, 22.074], [4.843, 5.103, 22.08], [0.184, 10.708, 23.162], [5.09, 9.721, 23.164], [2.288, 8.734, 23.166], [0.882, 2.785, 23.166], [5.788, 1.792, 23.163], [2.986, 0.802, 23.164], [1.584, 5.762, 23.169], [6.489, 4.772, 23.17], [3.684, 3.775, 23.165], [7.19, 7.742, 23.164], [4.387, 6.754, 23.17], [6.736, 9.392, 24.255], [3.934, 8.406, 24.261], [1.128, 7.418, 24.254], [7.434, 1.458, 24.254], [4.632, 0.468, 24.252], [1.83, 10.38, 24.257], [0.425, 4.44, 24.262], [5.328, 3.444, 24.253], [2.527, 2.451, 24.256], [6.033, 6.427, 24.261], [3.23, 5.431, 24.259], [0.705, 9.081, 26.401], [5.618, 8.107, 26.404], [2.815, 7.114, 26.388], [1.404, 1.128, 26.386], [6.307, 11.037, 26.389], [3.507, 10.07, 26.399], [2.124, 4.11, 26.37], [7.004, 3.1, 26.367], [4.219, 2.11, 26.372], [0.025, 6.135, 26.376], [4.926, 5.108, 26.382]]}}, {"contact_face": "(0001)", "contact_strains_percent": [2.8, -5.5], "area_angstrom2": 84.0, "formula": "C48Al36Ga56P57V96", "electron_barrier_eV": 0.93, "hole_barrier_eV": 1.3, "interface_energy_J_per_m2": 0.75, "rough_electron_barriers_at_the_semiconductors_upper_and_lower_faces_from_the_field_in_its_middle_eV": [0.99, 0.88], "k_mesh": [6, 2, 1], "largest_force_eV_per_angstrom": 0.111, "relaxation_settled": true, "thickest_mixed_layer_angstrom": 0.0, "contact_atoms": 180, "contact_atoms_over_3.6_angstrom_from_the_semiconductors": 133, "structure_from_the_learned_potential": {"lattice_angstrom": [[0.0, 5.45, 0.0], [-15.415, 0.0, 0.0], [-3.27, 2.598, 51.613]], "species": ["V", "V", "V", "V", "V", "V", "V", "V", "V", "V", "V", "V", "C", "C", "C", "C", "C", "C", "C", "C", "C", "C", "C", "C", "V", "V", "V", "V", "V", "V", "V", "V", "V", "V", "V", "V", "P", "P", "P", "P", "P", "Ga", "Ga", "Ga", "Ga", "P", "Ga", "Ga", "P", "P", "Ga", "P", "Ga", "Ga", "Ga", "Ga", "Ga", "P", "P", "P", "P", "Ga", "P", "Ga", "P", "Ga", "P", "Ga", "P", "Ga", "P", "Ga", "P", "Ga", "P", "Ga", "P", "Ga", "P", "Ga", "P", "Ga", "P", "Ga", "P", "Ga", "P", "Ga", "P", "Ga", "P", "Ga", "P", "Ga", "P", "Ga", "P", "Ga", "P", "Ga", "P", "Ga", "P", "Ga", "P", "Ga", "P", "Ga", "P", "Ga", "P", "Ga", "P", "Ga", "P", "Ga", "P", "P", "P", "P", "P", "Ga", "Ga", "Ga", "Ga", "Ga", "Ga", "Ga", "Ga", "P", "P", "P", "P", "P", "P", "Ga", "P", "Ga", "P", "Ga", "Ga", "Ga", "Ga", "Ga", "Ga", "P", "P", "P", "P", "V", "V", "V", "V", "V", "V", "V", "V", "V", "V", "V", "V", "C", "C", "C", "C", "C", "C", "C", "C", "C", "C", "C", "C", "V", "V", "V", "V", "V", "V", "V", "V", "V", "V", "V", "V", "Al", "Al", "Al", "Al", "Al", "Al", "Al", "Al", "Al", "Al", "Al", "Al", "V", "V", "V", "V", "V", "V", "V", "V", "V", "V", "V", "V", "C", "C", "C", "C", "C", "C", "C", "C", "C", "C", "C", "C", "V", "V", "V", "V", "V", "V", "V", "V", "V", "V", "V", "V", "Al", "Al", "Al", "Al", "Al", "Al", "Al", "Al", "Al", "Al", "Al", "Al", "V", "V", "V", "V", "V", "V", "V", "V", "V", "V", "V", "V", "C", "C", "C", "C", "C", "C", "C", "C", "C", "C", "C", "C", "V", "V", "V", "V", "V", "V", "V", "V", "V", "V", "V", "V", "Al", "Al", "Al", "Al", "Al", "Al", "Al", "Al", "Al", "Al", "Al", "Al"], "cartesian_positions_angstrom": [[-0.065, 2.705, -16.042], [-0.066, 5.457, -16.032], [-7.762, 1.369, -16.024], [-12.904, 4.08, -16.025], [-12.885, 1.325, -16.022], [-5.188, 2.749, -16.021], [-7.764, 4.081, -16.017], [-5.205, 5.441, -16.019], [-10.312, 2.725, -16.005], [-2.619, 1.362, -16.014], [-2.619, 4.093, -16.011], [-10.312, 5.439, -15.995], [-12.031, 2.695, -14.91], [-12.008, 5.417, -14.897], [-14.6, 4.102, -14.902], [-4.328, 1.373, -14.896], [-4.32, 4.103, -14.892], [-9.458, 1.369, -14.88], [-6.902, 5.432, -14.882], [-14.586, 1.334, -14.888], [-1.759, 2.719, -14.878], [-6.863, 2.739, -14.868], [-1.77, 5.455, -14.854], [-9.455, 4.099, -14.817], [-13.766, 2.708, -13.843], [-6.008, 1.356, -13.843], [-0.843, 4.082, -13.802], [-8.556, 2.738, -13.741], [-8.542, 5.48, -13.732], [-3.481, 2.739, -13.734], [-11.203, 4.033, -13.734], [-3.498, 5.46, -13.738], [-0.852, 1.359, -13.722], [-11.177, 1.335, -13.701], [-13.677, 5.441, -13.649], [-6.009, 4.104, -13.626], [-15.281, 2.892, -11.953], [-15.366, 5.278, -11.968], [-7.788, 4.213, -11.873], [-11.802, 5.169, -11.863], [-3.94, 4.256, -11.747], [-12.736, 2.049, -11.692], [-9.656, 2.041, -11.68], [-5.566, 2.478, -11.657], [-2.272, 2.001, -11.66], [-5.798, 1.303, -9.668], [-7.716, 5.326, -9.734], [-15.378, 5.645, -9.623], [-9.59, 1.299, -9.518], [-13.38, 1.458, -9.503], [-3.881, 5.356, -9.592], [-2.017, 1.332, -9.485], [-11.558, 5.478, -9.495], [-5.796, 2.647, -7.695], [-9.581, 2.722, -7.646], [-1.944, 2.784, -7.653], [-13.48, 2.808, -7.628], [-0.0, 4.132, -7.782], [-7.669, 4.06, -7.741], [-3.908, 4.041, -7.678], [-11.511, 4.056, -7.669], [-11.549, 0.016, -5.764], [-13.492, 1.362, -5.776], [-7.695, -0.028, -5.786], [-9.61, 1.343, -5.761], [-3.859, 0.002, -5.769], [-5.788, 1.336, -5.765], [-0.002, -0.002, -5.794], [-1.924, 1.364, -5.779], [-9.634, 2.725, -3.854], [-11.561, 4.088, -3.854], [-5.781, 2.725, -3.854], [-7.708, 4.088, -3.854], [-1.927, 2.725, -3.854], [-3.854, 4.088, -3.854], [-13.488, 2.725, -3.854], [0.0, 4.088, -3.854], [-7.708, 0.0, -1.927], [-9.634, 1.362, -1.927], [-3.854, 0.0, -1.927], [-5.781, 1.362, -1.927], [0.0, 0.0, -1.927], [-1.927, 1.362, -1.927], [-11.561, 0.0, -1.927], [-13.488, 1.362, -1.927], [-5.781, 2.725, 0.0], [-7.708, 4.088, 0.0], [-1.927, 2.725, 0.0], [-3.854, 4.088, 0.0], [-13.488, 2.725, 0.0], [0.0, 4.088, 0.0], [-9.634, 2.725, 0.0], [-11.561, 4.088, 0.0], [-3.854, 0.0, 1.927], [-5.781, 1.362, 1.927], [0.0, 0.0, 1.927], [-1.927, 1.362, 1.927], [-11.561, 0.0, 1.927], [-13.488, 1.362, 1.927], [-7.708, 0.0, 1.927], [-9.634, 1.362, 1.927], [-1.927, 2.725, 3.854], [-3.854, 4.088, 3.854], [-13.488, 2.725, 3.854], [0.0, 4.088, 3.854], [-9.634, 2.725, 3.854], [-11.561, 4.088, 3.854], [-5.781, 2.725, 3.854], [-7.708, 4.088, 3.854], [-0.003, 0.003, 5.766], [-1.931, 1.356, 5.781], [-11.57, 0.003, 5.766], [-13.494, 1.366, 5.796], [-7.706, -0.001, 5.767], [-9.638, 1.356, 5.779], [-3.857, -0.004, 5.775], [-5.781, 1.352, 5.785], [-7.696, 4.058, 7.678], [-11.575, 4.083, 7.689], [-0.015, 4.088, 7.691], [-3.864, 4.062, 7.699], [-9.636, 2.728, 7.692], [-1.941, 2.717, 7.701], [-13.506, 2.735, 7.72], [-5.775, 2.69, 7.721], [-11.59, 5.523, 9.544], [-0.027, 5.49, 9.57], [-7.678, 5.422, 9.576], [-3.864, 5.37, 9.642], [-9.616, 1.308, 9.592], [-1.97, 1.329, 9.628], [-5.759, 1.307, 9.668], [-13.516, 1.403, 9.691], [-11.534, 4.147, 11.408], [-7.698, 3.979, 11.438], [-9.681, 2.727, 11.419], [-0.06, 4.113, 11.461], [-1.923, 2.653, 11.557], [-3.888, 3.977, 11.589], [-13.496, 2.855, 11.572], [-5.816, 2.552, 11.67], [-3.605, 5.112, 13.577], [-0.026, 5.027, 13.583], [-7.834, 4.727, 13.593], [-10.979, 4.642, 13.62], [-1.972, 1.418, 13.635], [-9.942, 2.375, 13.768], [-5.888, 1.403, 13.794], [-13.587, 2.449, 13.885], [-11.823, 2.602, 15.519], [-4.136, 1.262, 15.556], [-9.285, 3.944, 15.614], [-9.322, 1.209, 15.626], [-1.589, 5.332, 15.643], [-14.395, 1.198, 15.646], [-14.412, 3.948, 15.649], [-6.675, 5.356, 15.65], [-6.663, 2.646, 15.648], [-1.632, 2.607, 15.652], [-4.125, 3.964, 15.749], [-11.863, 5.331, 15.761], [-7.579, 1.263, 16.725], [-15.303, 2.581, 16.73], [-12.712, 3.943, 16.775], [-4.985, 5.348, 16.779], [-12.736, 1.261, 16.789], [-10.14, 2.583, 16.789], [-7.582, 3.986, 16.791], [-2.439, 1.249, 16.795], [-5.024, 2.593, 16.797], [-10.165, 5.309, 16.798], [-2.455, 3.974, 16.809], [-15.305, 5.313, 16.809], [-8.44, 2.601, 17.903], [-8.448, 5.342, 17.91], [-0.743, 3.947, 17.921], [-0.737, 1.244, 17.922], [-11.019, 3.933, 17.925], [-11.032, 1.25, 17.925], [-13.604, 2.601, 17.928], [-5.888, 1.24, 17.93], [-3.329, 2.592, 17.933], [-5.886, 3.982, 17.934], [-3.308, 5.352, 17.936], [-13.604, 5.313, 17.938], [-4.218, 3.968, 20.111], [-4.224, 1.241, 20.114], [-6.794, 5.332, 20.108], [-9.349, 3.965, 20.098], [-6.789, 2.604, 20.104], [-9.356, 1.242, 20.102], [-11.924, 5.321, 20.105], [-14.501, 3.958, 20.11], [-11.931, 2.598, 20.108], [-14.497, 1.236, 20.108], [-1.642, 5.324, 20.107], [-1.651, 2.598, 20.112], [-5.888, 3.963, 22.294], [-5.889, 1.239, 22.294], [-8.457, 5.325, 22.291], [-11.024, 3.961, 22.291], [-8.457, 2.6, 22.291], [-11.025, 1.235, 22.292], [-13.594, 5.323, 22.294], [-0.75, 3.961, 22.295], [-13.596, 2.598, 22.294], [-0.749, 1.236, 22.295], [-3.317, 5.325, 22.295], [-3.318, 2.601, 22.296], [-5.019, 5.326, 23.433], [-5.019, 2.601, 23.434], [-7.588, 1.239, 23.432], [-10.157, 5.325, 23.432], [-7.588, 3.964, 23.432], [-10.157, 2.6, 23.431], [-12.725, 1.237, 23.433], [-15.295, 5.324, 23.434], [-12.725, 3.962, 23.432], [-15.295, 2.599, 23.434], [-2.449, 1.238, 23.435], [-2.449, 3.963, 23.435], [-4.149, 3.964, 24.578], [-4.149, 1.239, 24.577], [-6.719, 5.326, 24.576], [-9.287, 3.963, 24.575], [-6.719, 2.602, 24.576], [-9.287, 1.238, 24.575], [-11.855, 5.325, 24.576], [-14.424, 3.962, 24.577], [-11.855, 2.6, 24.575], [-14.424, 1.237, 24.577], [-1.579, 5.326, 24.578], [-1.579, 2.601, 24.578], [-5.819, 3.962, 26.758], [-5.819, 1.238, 26.758], [-8.388, 5.325, 26.758], [-10.957, 3.961, 26.758], [-8.388, 2.6, 26.758], [-10.957, 1.236, 26.758], [-13.526, 5.324, 26.759], [-0.68, 3.961, 26.76], [-13.525, 2.598, 26.759], [-0.68, 1.236, 26.76], [-3.249, 5.324, 26.759], [-3.249, 2.6, 26.759], [-4.151, 3.956, 28.944], [-4.151, 1.231, 28.943], [-6.721, 5.32, 28.942], [-9.29, 3.957, 28.942], [-6.721, 2.594, 28.942], [-9.29, 1.232, 28.943], [-11.859, 5.318, 28.943], [-14.428, 3.955, 28.944], [-11.859, 2.593, 28.943], [-14.428, 1.23, 28.944], [-1.582, 5.317, 28.944], [-1.582, 2.593, 28.945], [-5.022, 5.319, 30.083], [-5.022, 2.594, 30.083], [-7.591, 1.232, 30.082], [-10.16, 5.319, 30.083], [-7.591, 3.957, 30.082], [-10.16, 2.594, 30.083], [-12.729, 1.231, 30.084], [-15.297, 5.317, 30.084], [-12.728, 3.956, 30.084], [-15.297, 2.592, 30.085], [-2.452, 1.23, 30.084], [-2.452, 3.956, 30.085], [-5.891, 3.957, 31.225], [-5.89, 1.232, 31.226], [-8.458, 5.32, 31.226], [-11.027, 3.956, 31.226], [-8.459, 2.596, 31.226], [-11.028, 1.232, 31.226], [-13.596, 5.318, 31.228], [-0.748, 3.954, 31.229], [-13.595, 2.593, 31.228], [-0.749, 1.228, 31.228], [-3.32, 5.318, 31.227], [-3.32, 2.592, 31.226], [-4.23, 3.955, 33.401], [-4.227, 1.231, 33.407], [-6.79, 5.323, 33.408], [-9.362, 3.962, 33.407], [-6.793, 2.597, 33.408], [-9.367, 1.236, 33.405], [-11.933, 5.321, 33.408], [-14.49, 3.953, 33.416], [-11.93, 2.593, 33.412], [-14.495, 1.23, 33.412], [-1.65, 5.31, 33.408], [-1.655, 2.588, 33.404]]}, "structure_relaxed_in_r2scan": {"lattice_angstrom": [[0.0, 5.45, 0.0], [-15.415, 0.0, 0.0], [-3.278, 2.575, 51.555]], "species": ["V", "V", "V", "V", "V", "V", "V", "V", "V", "V", "V", "V", "C", "C", "C", "C", "C", "C", "C", "C", "C", "C", "C", "C", "V", "V", "V", "V", "V", "V", "V", "V", "V", "V", "V", "V", "P", "P", "P", "P", "P", "Ga", "Ga", "Ga", "Ga", "P", "Ga", "Ga", "P", "P", "Ga", "P", "Ga", "Ga", "Ga", "Ga", "Ga", "P", "P", "P", "P", "Ga", "P", "Ga", "P", "Ga", "P", "Ga", "P", "Ga", "P", "Ga", "P", "Ga", "P", "Ga", "P", "Ga", "P", "Ga", "P", "Ga", "P", "Ga", "P", "Ga", "P", "Ga", "P", "Ga", "P", "Ga", "P", "Ga", "P", "Ga", "P", "Ga", "P", "Ga", "P", "Ga", "P", "Ga", "P", "Ga", "P", "Ga", "P", "Ga", "P", "Ga", "P", "Ga", "P", "Ga", "P", "P", "P", "P", "P", "Ga", "Ga", "Ga", "Ga", "Ga", "Ga", "Ga", "Ga", "P", "P", "P", "P", "P", "P", "Ga", "P", "Ga", "P", "Ga", "Ga", "Ga", "Ga", "Ga", "Ga", "P", "P", "P", "P", "V", "V", "V", "V", "V", "V", "V", "V", "V", "V", "V", "V", "C", "C", "C", "C", "C", "C", "C", "C", "C", "C", "C", "C", "V", "V", "V", "V", "V", "V", "V", "V", "V", "V", "V", "V", "Al", "Al", "Al", "Al", "Al", "Al", "Al", "Al", "Al", "Al", "Al", "Al", "V", "V", "V", "V", "V", "V", "V", "V", "V", "V", "V", "V", "C", "C", "C", "C", "C", "C", "C", "C", "C", "C", "C", "C", "V", "V", "V", "V", "V", "V", "V", "V", "V", "V", "V", "V", "Al", "Al", "Al", "Al", "Al", "Al", "Al", "Al", "Al", "Al", "Al", "Al", "V", "V", "V", "V", "V", "V", "V", "V", "V", "V", "V", "V", "C", "C", "C", "C", "C", "C", "C", "C", "C", "C", "C", "C", "V", "V", "V", "V", "V", "V", "V", "V", "V", "V", "V", "V", "Al", "Al", "Al", "Al", "Al", "Al", "Al", "Al", "Al", "Al", "Al", "Al"], "cartesian_positions_angstrom": [[-0.056, 2.727, -16.063], [-0.071, 5.486, -16.049], [-7.761, 1.396, -16.036], [-12.885, 4.101, -16.051], [-12.881, 1.355, -16.043], [-5.187, 2.772, -16.038], [-7.759, 4.109, -16.026], [-5.199, 5.472, -16.033], [-10.305, 2.75, -16.022], [-2.627, 1.397, -16.024], [-2.612, 4.126, -16.037], [-10.294, 5.464, -16.016], [-12.017, 2.717, -14.919], [-11.993, 5.449, -14.916], [-14.586, 4.126, -14.939], [-4.308, 1.404, -14.894], [-4.31, 4.134, -14.909], [-9.455, 1.399, -14.882], [-6.89, 5.452, -14.885], [-14.581, 1.368, -14.907], [-1.751, 2.746, -14.89], [-6.865, 2.763, -14.88], [-1.754, 5.488, -14.872], [-9.44, 4.122, -14.83], [-13.74, 2.733, -13.859], [-5.984, 1.38, -13.871], [-0.82, 4.106, -13.825], [-8.54, 2.756, -13.744], [-8.524, 5.507, -13.738], [-3.467, 2.803, -13.744], [-11.181, 4.076, -13.773], [-3.466, 5.469, -13.741], [-0.826, 1.387, -13.71], [-11.156, 1.353, -13.695], [-13.666, 5.463, -13.664], [-6.005, 4.114, -13.607], [-15.282, 2.888, -11.95], [-15.367, 5.272, -11.979], [-7.814, 4.245, -11.893], [-11.837, 5.166, -11.899], [-3.99, 4.286, -11.782], [-12.711, 2.1, -11.704], [-9.641, 1.993, -11.708], [-5.582, 2.427, -11.67], [-2.368, 1.922, -11.71], [-5.8, 1.289, -9.644], [-7.715, 5.317, -9.737], [-15.382, 5.643, -9.644], [-9.601, 1.271, -9.526], [-13.391, 1.468, -9.521], [-3.916, 5.31, -9.603], [-2.046, 1.295, -9.516], [-11.579, 5.463, -9.523], [-5.808, 2.636, -7.695], [-9.597, 2.707, -7.672], [-1.952, 2.762, -7.691], [-13.495, 2.8, -7.641], [-0.013, 4.132, -7.784], [-7.68, 4.05, -7.731], [-3.913, 4.023, -7.665], [-11.528, 4.052, -7.673], [-11.556, 0.014, -5.777], [-13.501, 1.364, -5.776], [-7.706, -0.031, -5.792], [-9.619, 1.347, -5.762], [-3.862, -0.001, -5.778], [-5.795, 1.332, -5.756], [-0.013, -0.003, -5.801], [-1.93, 1.369, -5.784], [-9.634, 2.725, -3.854], [-11.561, 4.088, -3.854], [-5.781, 2.725, -3.854], [-7.708, 4.088, -3.854], [-1.927, 2.725, -3.854], [-3.854, 4.088, -3.854], [-13.488, 2.725, -3.854], [0.0, 4.088, -3.854], [-7.708, 0.0, -1.927], [-9.634, 1.362, -1.927], [-3.854, 0.0, -1.927], [-5.781, 1.362, -1.927], [0.0, 0.0, -1.927], [-1.927, 1.362, -1.927], [-11.561, 0.0, -1.927], [-13.488, 1.362, -1.927], [-5.781, 2.725, 0.0], [-7.708, 4.088, 0.0], [-1.927, 2.725, 0.0], [-3.854, 4.088, 0.0], [-13.488, 2.725, 0.0], [0.0, 4.088, 0.0], [-9.634, 2.725, 0.0], [-11.561, 4.088, 0.0], [-3.854, 0.0, 1.927], [-5.781, 1.362, 1.927], [0.0, 0.0, 1.927], [-1.927, 1.362, 1.927], [-11.561, 0.0, 1.927], [-13.488, 1.362, 1.927], [-7.708, 0.0, 1.927], [-9.634, 1.362, 1.927], [-1.927, 2.725, 3.854], [-3.854, 4.088, 3.854], [-13.488, 2.725, 3.854], [0.0, 4.088, 3.854], [-9.634, 2.725, 3.854], [-11.561, 4.088, 3.854], [-5.781, 2.725, 3.854], [-7.708, 4.088, 3.854], [-0.006, 0.001, 5.776], [-1.933, 1.36, 5.783], [-11.569, 0.001, 5.776], [-13.495, 1.366, 5.794], [-7.706, -0.002, 5.778], [-9.638, 1.36, 5.783], [-3.859, -0.007, 5.786], [-5.781, 1.357, 5.787], [-7.695, 4.066, 7.69], [-11.576, 4.088, 7.698], [-0.017, 4.09, 7.699], [-3.867, 4.07, 7.71], [-9.634, 2.732, 7.709], [-1.944, 2.718, 7.717], [-13.508, 2.735, 7.728], [-5.776, 2.692, 7.736], [-11.59, 5.522, 9.566], [-0.026, 5.479, 9.598], [-7.68, 5.419, 9.609], [-3.865, 5.382, 9.665], [-9.616, 1.314, 9.6], [-1.963, 1.334, 9.636], [-5.765, 1.32, 9.68], [-13.518, 1.405, 9.688], [-11.535, 4.158, 11.431], [-7.71, 3.986, 11.471], [-9.69, 2.724, 11.453], [-0.063, 4.127, 11.499], [-1.928, 2.652, 11.588], [-3.88, 3.983, 11.595], [-13.499, 2.86, 11.584], [-5.817, 2.571, 11.704], [-3.535, 5.055, 13.62], [0.036, 5.083, 13.628], [-7.889, 4.73, 13.64], [-11.024, 4.66, 13.66], [-2.048, 1.461, 13.686], [-9.972, 2.363, 13.805], [-5.91, 1.425, 13.834], [-13.598, 2.445, 13.902], [-11.827, 2.605, 15.545], [-4.147, 1.258, 15.563], [-9.278, 3.936, 15.642], [-9.314, 1.231, 15.683], [-1.566, 5.361, 15.655], [-14.382, 1.198, 15.676], [-14.378, 3.954, 15.669], [-6.668, 5.349, 15.667], [-6.659, 2.661, 15.674], [-1.617, 2.611, 15.69], [-4.125, 3.96, 15.781], [-11.842, 5.326, 15.828], [-7.576, 1.266, 16.749], [-15.298, 2.589, 16.752], [-12.715, 3.944, 16.821], [-4.997, 5.348, 16.803], [-12.732, 1.263, 16.826], [-10.138, 2.592, 16.832], [-7.592, 3.995, 16.816], [-2.439, 1.255, 16.814], [-5.026, 2.59, 16.824], [-10.155, 5.309, 16.835], [-2.448, 3.988, 16.82], [-15.306, 5.315, 16.825], [-8.435, 2.603, 17.942], [-8.45, 5.345, 17.943], [-0.749, 3.956, 17.946], [-0.737, 1.249, 17.95], [-11.025, 3.94, 17.973], [-11.032, 1.25, 17.968], [-13.615, 2.601, 17.955], [-5.894, 1.244, 17.953], [-3.328, 2.602, 17.954], [-5.896, 3.988, 17.962], [-3.318, 5.354, 17.957], [-13.613, 5.317, 17.975], [-4.242, 3.974, 20.124], [-4.246, 1.246, 20.128], [-6.814, 5.335, 20.128], [-9.37, 3.972, 20.122], [-6.805, 2.609, 20.122], [-9.375, 1.249, 20.122], [-11.953, 5.323, 20.126], [-14.527, 3.962, 20.131], [-11.96, 2.599, 20.131], [-14.522, 1.238, 20.129], [-1.669, 5.325, 20.123], [-1.673, 2.6, 20.123], [-5.89, 3.967, 22.288], [-5.889, 1.244, 22.287], [-8.458, 5.329, 22.288], [-11.027, 3.964, 22.286], [-8.458, 2.605, 22.287], [-11.027, 1.239, 22.286], [-13.598, 5.327, 22.288], [-0.754, 3.965, 22.289], [-13.598, 2.6, 22.288], [-0.753, 1.239, 22.289], [-3.321, 5.33, 22.287], [-3.32, 2.605, 22.286], [-5.013, 5.33, 23.432], [-5.012, 2.605, 23.433], [-7.581, 1.242, 23.433], [-10.151, 5.327, 23.432], [-7.582, 3.966, 23.434], [-10.151, 2.602, 23.432], [-12.72, 1.239, 23.433], [-15.29, 5.327, 23.434], [-12.72, 3.964, 23.432], [-15.29, 2.602, 23.434], [-2.445, 1.241, 23.434], [-2.445, 3.966, 23.434], [-4.136, 3.967, 24.579], [-4.137, 1.241, 24.579], [-6.705, 5.329, 24.579], [-9.274, 3.965, 24.578], [-6.705, 2.604, 24.58], [-9.274, 1.24, 24.578], [-11.843, 5.326, 24.578], [-14.413, 3.964, 24.579], [-11.843, 2.602, 24.578], [-14.413, 1.239, 24.58], [-1.568, 5.328, 24.58], [-1.568, 2.603, 24.58], [-5.783, 3.966, 26.741], [-5.783, 1.24, 26.742], [-8.352, 5.327, 26.74], [-10.922, 3.963, 26.74], [-8.353, 2.602, 26.74], [-10.922, 1.238, 26.74], [-13.49, 5.325, 26.74], [-0.645, 3.964, 26.741], [-13.49, 2.6, 26.741], [-0.645, 1.238, 26.742], [-3.214, 5.327, 26.742], [-3.214, 2.602, 26.741], [-4.137, 3.964, 28.903], [-4.137, 1.239, 28.902], [-6.708, 5.327, 28.902], [-9.276, 3.965, 28.901], [-6.708, 2.602, 28.902], [-9.277, 1.239, 28.902], [-11.845, 5.326, 28.901], [-14.413, 3.961, 28.902], [-11.845, 2.6, 28.901], [-14.414, 1.236, 28.902], [-1.568, 5.324, 28.903], [-1.568, 2.6, 28.904], [-5.015, 5.327, 30.048], [-5.015, 2.601, 30.048], [-7.585, 1.24, 30.048], [-10.154, 5.327, 30.047], [-7.585, 3.965, 30.048], [-10.153, 2.602, 30.047], [-12.722, 1.237, 30.048], [-15.29, 5.323, 30.048], [-12.721, 3.962, 30.046], [-15.29, 2.598, 30.049], [-2.444, 1.237, 30.049], [-2.445, 3.962, 30.05], [-5.894, 3.965, 31.192], [-5.894, 1.239, 31.193], [-8.463, 5.328, 31.193], [-11.031, 3.964, 31.192], [-8.463, 2.603, 31.194], [-11.03, 1.24, 31.193], [-13.598, 5.323, 31.192], [-0.751, 3.959, 31.196], [-13.598, 2.6, 31.193], [-0.75, 1.234, 31.195], [-3.323, 5.325, 31.193], [-3.323, 2.598, 31.193], [-4.259, 3.96, 33.347], [-4.25, 1.235, 33.35], [-6.817, 5.329, 33.354], [-9.387, 3.97, 33.355], [-6.82, 2.604, 33.357], [-9.389, 1.243, 33.352], [-11.953, 5.327, 33.353], [-14.511, 3.961, 33.359], [-11.947, 2.602, 33.357], [-14.511, 1.237, 33.358], [-1.674, 5.312, 33.352], [-1.681, 2.59, 33.351]]}}], "notes_on_the_results": {"notes": ["the search could add or remove atoms at the chemical potentials given, as if from a reservoir, and the interface energy includes what that gained; had the two crystals been their only source, with pure elements left over, the same cells would give 1.58 J/m², or less if those elements reacted in turn"]}, "run_times": ["structure search with the learned potential PET-MAD, 3 runs (243 to 319 atoms): 1,156 to 1,610 s each on 16 vCPUs (AMD EPYC).", "r²SCAN relaxation in our DFT code (243 atoms): 753 s on 16 vCPUs (Intel Xeon).", "r²SCAN single point in our DFT code (243 atoms): 891 s on 60 vCPUs (AMD EPYC).", "r²SCAN relaxation in our DFT code (293 atoms): 923 s on 60 vCPUs (Intel Xeon).", "r²SCAN single point in our DFT code (293 atoms): 285 s on 60 vCPUs (AMD EPYC)."]}